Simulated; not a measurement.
{"formula": "ThB2O5", "space_group": "C2/c", "property": "refractive index and optical absorption", "method": {"name": "r²SCAN by independent particles, moved to HSE06's gap, without excitons, local fields, phonons or spin–orbit coupling", "program": "dft", "known_error": "In our tests on 54 crystals with direct gaps over 1.2 eV, it missed the refractive index measured below the gap by 3% on average, while Abbe numbers were about a quarter too high, and absorption near the edge was often only half the measured."}, "notes": ["The onsets share the error of HSE06's gap. In our tests on 19 crystals other than halides to which it gave over 6 eV, HSE06 missed the measured gap, mostly an edge of absorption, by 0.65 eV on average, and was usually too narrow.", "Coordinates of k are in the reciprocal axes of the conventional cell.", "The remaining notes are on the crystal's structure and ground state.", "The gap in r²SCAN is typically 20 to 30% too narrow, by our tests."], "caution": "Some of these results are doubtful; see the notes after them.", "values": {"refractive_index_at_long_wavelengths": 1.73, "electronic_permittivity": 2.98, "refractive_index_at_589_nm": 1.74, "refractive_index_at_589_nm_by_polarisation": {"at 34° from c": 1.72, "along b": 1.73, "at 22° from a": 1.78}, "birefringence_at_long_wavelengths": 0.054, "birefringence_at_589_nm": 0.055, "abbe_number": 61, "onset_of_direct_absorption_at_1_per_μm_eV": 7.06, "onset_above_band_gap_eV": 0.12, "onset_of_direct_absorption_at_10_per_μm_eV": 7.18, "direct_absorption_at_589_nm_per_μm": 0, "efficiency_of_an_ideal_solar_cell_0.5_μm_thick_by_direct_absorption_percent": 0.0}, "measured": ["Measured on ThB2O5 (phase not stated): refractive index 1.823 (at 589 nm, greatest principal value).", "Measured on ThB2O5 (monoclinic, C2/m): refractive index 1.75 (at 589.3 nm, middle principal value, 298 K).", "Measured on ThB2O5 (monoclinic, C2/m): refractive index 1.823 (at 589.3 nm, greatest principal value, 298 K).", "Measured on ThB2O5 (phase not stated): refractive index 1.72 (at 589 nm, least principal value)."], "structure": {"cell": {"a": 11.586, "b": 6.956, "c": 10.301, "beta": 101.52}, "sites": [["Th", "8f", 0.1818, 0.2009, 0.3066], ["B", "8f", 0.0254, 0.2542, 0.5], ["B", "8f", 0.1341, 0.3031, 0.8581], ["O", "8f", 0.024, 0.1949, 0.1253], ["O", "8f", 0.0361, 0.325, 0.9108], ["O", "8f", 0.1459, 0.2529, 0.5309], ["O", "8f", 0.1827, 0.4615, 0.8108], ["O", "8f", 0.1858, 0.1316, 0.8405]], "relaxed_in": "r²SCAN", "starting_structure": "a calculated one from the Materials Project"}, "ground_state": {"method": "r²SCAN", "program": "dft", "energy_above_hull_meV_per_atom": 8, "magnetic_order": "none"}, "notes_on_the_results": {"notes": ["Every transition is moved up by 1.45 eV, which makes the least direct gap 7.02 eV, as in HSE06. The band gap in HSE06 is 6.94 eV, and without phonons nothing is absorbed between the two.", "The transition across r²SCAN's least direct gap, at the zone-boundary point k = (1, 0, 0), is weak: its Kane energy 2|p|²/m is 0.04 eV, as a mean over polarisations. That is summed over the 2 transitions within about 0.03 eV of the lowest. The first transition at that point whose mean Kane energy is 1 eV or more lies 0.25 eV higher.", "The polarisations' onsets lie close together: their spread, from where one reaches 1 per μm to where all do, is 0.07 eV.", "Up to 14 eV, the mean ε₂, smoothed, has a peak of 3.9 at 10.4 eV.", "Spin–orbit coupling, which is left out, narrows the least direct gap by 0.17 eV, and may move the onsets by as much."]}, "run_times": {"this_property": ["HSE06 single point with band energies (32 atoms, 18 k-points, bands at 7 k-points): 43 s on 16 vCPUs (AMD EPYC).", "r²SCAN single point with independent-particle optics, 2 runs (32 atoms, 48 k-points): 23 s (1 k-point for the optics, 111 empty bands) and 5.7 min (144 empty bands) on 16 vCPUs (AMD EPYC).", "Together these used 1.8 vCPU-hours."]}}